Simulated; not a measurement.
{"formula": "CrIrPd2", "space_group": "P4/mmm", "property": "magnetocrystalline anisotropy and orbital moments", "method": {"name": "r²SCAN with spin–orbit coupling, in the projected form, by second variation, summed by tetrahedra", "program": "dft", "known_error": "On 20 ferromagnetic metals in our tests, given their measured structures and orders, it had the measured easy direction for 16 and the anisotropy constant within a factor of two for 10, but another order can reverse its sign. r²SCAN has no unique form for spins that can tilt. On 60 random magnets with small cells, in the DFT code but with smearing, older PAW data and coarser k-meshes, the spin–orbit part in its multicollinear form, which we trust less, differed from the projected form's by a median of 21%, and had the other sign for 6. In the projected form, second variation came within 10% of self-consistent runs for 56 of the 58 of those that had both."}, "notes": ["With so heavy an element, second variation can be a third off a self-consistent result.", "The anisotropy is for 0 K, and includes the dipolar energy. We haven't tested the orbital moments against measurements.", "The remaining notes are on the crystal's structure and ground state.", "r²SCAN puts the magnetic metals Cr, Fe and Co too low in energy beside many of their compounds, so one that has been made can seem unstable, most of all where that element is among its competing phases.", "r²SCAN can give a metal moments that are too large, or that the real one lacks, and can choose the wrong order."], "structure": {"cell": {"a": 3.848, "c": 3.887}, "sites": [["Cr", "1a", 0, 0, 0], ["Ir", "1c", 0.5, 0.5, 0], ["Pd", "2e", 0, 0.5, 0.5]], "relaxed_in": "r²SCAN", "starting_structure": "a guess, made by putting other elements into a known structure and scaling its cell"}, "values": {"anisotropy_constant_MJ_per_m3": -5.78, "anisotropy_energy_meV_per_magnetic_atom": -2.1, "easy_plane_at_right_angles_to": "c", "direction_is_clear_of_the_k_point_error": true, "orbital_moments_μB": {"spins along c": {"Cr": 0.066}, "spins along a": {"Cr": 0.016}}}, "ground_state": {"method": "r²SCAN", "program": "dft", "energy_above_hull_meV_per_atom": 152, "magnetic_order": "antiferromagnetic"}, "notes_on_the_results": {"notes": ["In the calculated order, spins are opposed in all of the Cr–Cr pairs at 3.85 Å and in all at 3.89 Å. The real crystal's pattern can be another.", "Spin–orbit coupling is added to the collinear state by second variation. In r²SCAN the spin moments within atomic spheres are Cr ±3.18 μB.", "The spins lie in the plane at right angles to c. Along c they cost 2.08 meV per magnetic atom more, so K = −5.78 MJ/m³, to within about 0.38 from the k-points and how they are summed.", "In meV per magnetic atom, the energy along a less that along c is made of −2.04 from spin–orbit coupling in second variation with smearing, −0.04 from removing the smearing and +0.00 from the dipolar fields between the atoms (without a sample's shape). Half the change in each element's spin–orbit energy is Cr −0.30, Ir −1.06, Pd −0.33. That splits what two elements cause together equally between them, and would add up to the first part if second order were exact.", "Orbital moments are means over a site's atoms, projected on orthogonalised (Löwdin) atomic orbitals, in second variation, and positive where parallel to the atom's spin.", "The dipolar part is summed over the spin density of the run without spin–orbit coupling. It leaves out each atom's field on itself, taking an atom to be all the points that lie nearest to it.", "In its projected form, r²SCAN sees the spin density only along the direction that is being tested, so a tilt of the spins away from that direction has no exchange field.", "The finest k-mesh has 9,261 points. The directions' energies are summed on it by tetrahedra, which have no smearing but converge more slowly with the k-mesh. The density, the spin and orbital moments and the elements' shares have a Gaussian smearing of 0.1 eV. The PAW data and the cutoff, of 627 eV, are the defaults of the DFT code."]}, "run_times": {"this_property": ["r²SCAN single point (8 atoms, 7×7×7 k-mesh, spin-polarised): 20 s on 4 vCPUs (Intel Xeon).", "NumPy and SciPy, dipolar sum over the spin density: 5 s on 4 vCPUs (Intel Xeon).", "r²SCAN single point with force-theorem magnetic anisotropy, continued from the converged state, 2 runs (8 atoms, 7×7×7 k-mesh, spin-polarised): 3.1 min (14×14×14 k-mesh for the non-self-consistent bands) and 7.7 min (21×21×21 k-mesh for the non-self-consistent bands) on 4 vCPUs (Intel Xeon).", "Together these used 45 vCPU-minutes."]}}